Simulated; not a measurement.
{"step": "Ru(chd)(CO)3* → Ru(CO)3* + chd*", "covered_by": "NH*, 10 in the cell, or 5.9 a nm²", "abbreviations": {"chd": "1,3-cyclohexadiene, C6H8"}, "face": "Ru(10-15)", "about": "Part of a network of reactions for the thermal atomic layer deposition of Ru on itself. The slab was cut from the crystal at rev-vdW-DF2's lattice (a = 2.711, c = 4.276 Å), and is 7.2 Å thick, with its lowest 50% of atoms held. It has narrow (0001) terraces, between steps of both close-packed sorts. In rev-vdW-DF2's tests of this slab with Cl, CO and an adatom, a finer k-mesh than the energies' moved an energy of adsorption by up to 0.01 eV (0.6%), a wider cell (where the site was the same) by 0.01 eV (0.6%), and more held layers by 0.13 eV (7.0%), where the percentages are of those energies' mean size.", "method": "Plane-wave PAW DFT in our DFT code. rev-vdW-DF2 made the structures and vibrations, from starts that learned potentials proposed, and r²SCAN+rVV10, optB88-vdW and RPBE are single points on those structures. optB88-vdW is close kin to rev-vdW-DF2, so their agreement shows little. RPBE has no dispersion, so it binds large fragments too weakly, to the slab and to each other. A star marks what is adsorbed. Energies are electronic, with no zero-point energy unless they say so. PET-MAD ran with D3 dispersion. The slab is Ru100, with its lowest 50 atoms held, in a cell of 1.69 nm² by 25 Å, with a dipole correction. Its k-mesh is 2×2 shifted for structures and 2×2 shifted for energies, which are extrapolated from a Gaussian smearing of 0.2 eV. Each energy had a search for lower electronic states. rev-vdW-DF2's also tested for a magnet, and the other methods have spin only where it found one. In a bond or a structure the slab's atoms are marked (s) and the layer's (l), and z is from the slab's highest atom under the layer alone. Atoms count as bonded within 1.22 times the sum of their covalent radii plus 0.1 Å, and hollows of different stacking aren't told apart. Wavenumbers are with the slab held still, so by the reduced mass the stretch of a bond to one of its atoms is too low, by up to about half where that atom is much the lighter. The layer is held still too, so the stretch of a heavy atom's bond to one of its light atoms can be several times too low. The layer's copies are spectators, and whatever the equation names is added to them. Every structure has that same count, which stay whole on the slab but are arranged anew, and its energy is taken against the layer alone, as its own search arranged it, which needn't be the lowest way. What is added can squeeze the spectators into the rest of a small cell, which can cost more than on a wide face at this coverage. Only a metal atom that is added, bare or in a complex, may bond to spectators, and not if one of its ligands is their like. Any other bond to one counts as another species, and so as another step. Whether such a layer would form, or last at a process's temperature, isn't tested here. Each reactant and product is at its lowest found, in a cell of its own with the whole layer. But Ru(chd)(CO)3* was sought by landing the free molecule, so a lower form may lie behind a barrier. A path may pass through such a form, and the values still count from the given one.", "the_layer_alone_in_rev-vdW-DF2": {"copies_by_their_bonds": {"N to 3 Ru": 8, "N to 4 Ru": 2}}, "search": "The learned potential PET-MAD began 64 scans, tried tops in 192 further arrangements of the spectators, and refined the lowest. A further search put DFT's top on the clean face among the spectators. DFT tried only the lowest few paths, and a lower one may exist. Moves between sites, of the spectators too, are taken to be faster than the step.", "known_errors": ["Against 15 barriers of small molecules on Ru, Rh, Ir and NiAl, derived from measurements (three are those of functionals that match molecular beams, one of them RPBE), the mean absolute error was 0.41 eV (46% of the mean size) in rev-vdW-DF2, 0.50 (55%) in r²SCAN+rVV10, 0.35 (39%) in optB88-vdW and 0.16 (18%) in RPBE. On average rev-vdW-DF2 put the 7 from the gas 0.56 eV (77%) too low, the 5 splittings on the surface 0.29 eV (31%) too low and the 3 recombinations 0.28 eV (22%) too high. In rev-vdW-DF2, 29 differences between them of over 0.2 eV (0.87 on average) were 58% off, and 86% had the right sign. So rev-vdW-DF2 missed our pass mark (0.2 eV and 25%, with differences under 50% off and 85% right in sign). RPBE met it. Trends between faces are barely tested. No measured case had a halogen, a precursor or a large ligand, or was on Mo or a silicide.", "In all 26 whole reactions that were checked against tabulated enthalpies (of metal halides, carbonyls and RuO₄), all four methods put the way from the gaseous precursor to the film too far uphill, by a mean 1.6 to 1.9 eV a molecule (47% to 57% of the mean size). Their spread doesn't show this error, and how it's shared among the steps is unknown.", "That check is of clean faces. Among spectators only two values were checked, water's binding among O on Ru and CO's barrier to burning among O on Rh (with 0.44 of a layer, against the measured 0.5), and the mean absolute error was 0.18 eV (20% of the mean size) in rev-vdW-DF2, 0.33 (37%) in r²SCAN+rVV10, 0.18 (21%) in optB88-vdW and 0.27 (30%) in RPBE. These are too few for a pass.", "A lower arrangement may exist. A fragment that is no step's reactant has seldom had such a start.", "Of 161 random states and tops on covered faces, a search twice as long from another seed found one lower by over 0.1 eV for 29 (18%), by 1.12 eV at most, and only a higher one for 25. It found one for 1 of the 2 that had none.", "In 14 random cases with no spin in the narrower cells, VASP's r²SCAN+rVV10 gave the saddles' heights over their two ends within 0.008 eV of this program's on average (1.0% of their mean size), and 0.04 eV at worst."], "outcome": "The top is a saddle that was converged on DFT's forces, with a negative curvature along its mode. DFT relaxations from its two sides gave the structures before and after it. Those could stop at 0.05 eV/Å, so either may be a shelf and no true minimum. It's the highest point of a path of several stages, not all of which DFT followed.", "top_above_the_reactants_eV": {"covered": {"rev-vdW-DF2": 1.41, "r²SCAN+rVV10": 1.39, "optB88-vdW": 1.47, "RPBE": 1.99, "range": "0.60 eV, 38% of their mean size (0.08 eV without RPBE)"}, "clean": {"rev-vdW-DF2": 0.1, "r²SCAN+rVV10": 0.04, "optB88-vdW": 0.13, "RPBE": 0.41}}, "top_above_the_free_molecule_eV": {"covered": {"rev-vdW-DF2": -1.32, "r²SCAN+rVV10": -1.82, "optB88-vdW": -1.28, "RPBE": 1.59, "range": "3.41 eV, 227% of their mean size (0.54 eV without RPBE)", "signs": "differ, but only by RPBE's"}, "clean": {"rev-vdW-DF2": -4.3, "r²SCAN+rVV10": -5.02, "optB88-vdW": -4.16, "RPBE": -1.5}}, "rise_of_the_top_from_the_clean_face_eV": {"rev-vdW-DF2": 2.98, "r²SCAN+rVV10": 3.2, "optB88-vdW": 2.87, "RPBE": 3.08, "range": "0.33 eV, 11% of their mean size (0.33 eV without RPBE)", "signs": "agree"}, "entrance": "PET-MAD pressed the molecule through the layer onto the slab and lifted it off in several ways, and DFT relaxed only the highest point of the lowest one or two, with the height of its centre held and springs that keep its bonds from stretching far, which can raise it. A point whose layer then moved by over 0.8 Å is passed over, so the easiest way in may be lower. It lay 3.3 Å from the slab, and at -0.43 eV against the free molecule in rev-vdW-DF2. So no clear barrier over the gas was seen, but the potential may hide one further in.", "rates": {"about": "By transition-state theory, at kT/h over the highest in free energy of the top and the two sides, with no tunnelling, diffusion or count of equivalent paths. Where two fragments meet, a constant is per site, and is to be multiplied by both coverages. The adsorbate's atoms vibrate harmonically on a rigid slab, with imaginary modes and those under 50 cm⁻¹ raised to that, which understates the entropy of what is loosely bound. They leave out the layer's own vibrations and the entropy of its arrangements. The products apart have no energy here, so no rise to them is counted.", "°C": [200, 300, 400], "forward": {"rev-vdW-DF2_zero_point_change_to_the_top_eV": -0.09, "rev-vdW-DF2_prefactor_over_the_top_at_300_°C_per_s": "5.2e+12", "log10_rate_constant_per_s": {"rev-vdW-DF2": [-1.5, 1.0, 2.8], "r²SCAN+rVV10": [-1.2, 1.3, 3.0], "optB88-vdW": [-2.1, 0.5, 2.4], "RPBE": [-7.6, -4.0, -1.5], "range": [6.4, 5.3, 4.5], "range_without_RPBE": [0.9, 0.8, 0.6]}}, "from_the_gas": {"about": "Of an ideal gas that is trapped at every collision, and then either leaves or takes this step, on 15 sites a nm². It assumes a free way to where the path begins, which may be a ready hole in the layer, so the real chance may be orders of magnitude lower.", "collisions_per_site_and_s_at_10_Pa": [5000.0, 4500.0, 4200.0], "log10_chance_per_collision_if_the_way_in_is_free": {"rev-vdW-DF2": [0.0, 0.0, 0.0], "r²SCAN+rVV10": [0.0, 0.0, 0.0], "optB88-vdW": [0.0, 0.0, 0.0], "RPBE": [-23.5, -20.6, -18.5], "range": [23.5, 20.6, 18.5], "range_without_RPBE": [0.0, 0.0, 0.0]}}}, "in_rev-vdW-DF2": {"apart": {"Ru(chd)(CO)3*": "Ru to 2 Ru; C to 1 Ru (×2); O to 1 Ru (×2); C to 3 Ru"}, "along_the_path": {"before": {"eV_against_the_top_on_the_structures_mesh": -0.33, "parting_Ru1–C4_Å": 2.16, "bonded": "Ru to 4 Ru; C to 2 Ru (×2); H to 1 Ru; O to 1 Ru; C to 1 Ru (×2)"}, "top": {"eV_against_the_top_on_the_structures_mesh": 0.0, "parting_Ru1–C4_Å": 2.62, "bonded": "Ru to 4 Ru; C to 2 Ru (×2); H to 1 Ru; O to 1 Ru; C to 1 Ru (×2)"}, "after": {"eV_against_the_top_on_the_structures_mesh": -0.12, "parting_Ru1–C4_Å": 3.18, "bonded": "Ru to 4 Ru; C to 1 Ru (×3); C to 2 Ru (×2); H to 1 Ru; O to 1 Ru"}}, "at_the_top": {"bonds_to_the_slab_Å": {"Ru1–Ru(s)": [2.5, 2.68, 2.7, 2.78], "C6–Ru(s)": [2.17, 2.33], "H7–Ru(s)": [1.86], "C16–Ru(s)": [2.03, 2.45], "O17–Ru(s)": [2.15], "C18–Ru(s)": [2.06], "C20–Ru(s)": [2.02]}, "own_bonds_Å": {"C2–C4": 1.45, "C4–C6": 1.46, "C6–H7": 1.16, "C6–C8": 1.53, "C8–C11": 1.53, "C2–C14": 1.35, "C11–C14": 1.5, "Ru1–C16": 1.96, "C16–O17": 1.25, "Ru1–C18": 2.0, "C18–O19": 1.19, "Ru1–C20": 2.08, "C20–O21": 1.2}, "bader_charge_e": -1.21, "bader_charges_e": {"Ru1": 0.47, "C2": -0.0, "C4": -0.14, "C6": -0.2, "C8": 0.05, "C11": 0.03, "C14": -0.03, "C16": 0.43, "O17": -1.06, "C18": 0.72, "O19": -1.12, "C20": 0.66, "O21": -1.13}, "work_function_eV": {"the_layer_alone": 3.76, "with_it": 4.07}, "wavenumbers_cm-1": "37i 63 71 77 93 98 128 137 146 179 192 212 226 233 257 296 314 340 356 367 382 418 431 445 461 476 505 550 588 685 711 783 825 897 924 952 972 977 1041 1060 1128 1136 1204 1226 1272 1277 1312 1372 1392 1401 1416 1440 1584 1707 1737 2307 2773 2864 2902 2965 3033 3065 3085", "to_the_nearest_spectators_Å": ["O17–H(l) 2.26", "H7–N(l) 2.34", "O21–H(l) 2.35"], "structure_Å": "Ru1 0.00 0.00 0.80; C2 1.92 1.19 3.38; H3 1.01 1.15 3.98; C4 2.11 0.20 2.35; H5 1.57 -0.75 2.50; C6 3.40 0.11 1.68; H7 3.63 -1.03 1.69; C8 4.55 0.88 2.31; H9 4.92 0.31 3.19; H10 5.40 0.99 1.61; C11 4.09 2.26 2.80; H12 4.90 2.76 3.35; H13 3.88 2.89 1.90; C14 2.85 2.15 3.63; H15 2.68 2.88 4.42; C16 0.45 1.90 0.97; O17 0.37 2.84 1.79; C18 -1.90 0.41 1.27; O19 -2.43 0.74 2.28; C20 -0.08 -2.03 1.26; O21 0.22 -2.65 2.24; Ru(s) 0.41 -0.03 -1.66; Ru(s) -2.19 0.07 -0.74; Ru(s) -0.75 -2.16 -0.64; Ru(s) 2.46 0.95 -0.08; Ru(s) 3.82 -1.27 -0.15; Ru(s) 1.20 3.46 -0.09; H(l) -1.57 3.47 0.83; N(l) 5.51 -2.02 0.71; H(l) -0.35 -4.92 1.97"}}, "notes": ["Ru(chd)(CO)3* is bound differently on the clean face (Ru to 3 Ru; C to 1 Ru (×2); C to 2 Ru (×2); O to 1 Ru (×2)), so the two faces' values are of unlike states."], "doubts": ["Some of these results are doubtful; see the notes after them."], "notes_on_the_results": {"doubts": ["In rev-vdW-DF2 2 of 5 starts of Ru(chd)(CO)3* didn't stay as they were. The lowest of those became Ru(chd)(CO)2* + CO*, 0.09 eV below the given state, which may be short-lived.", "In rev-vdW-DF2 1 of 5 starts of Ru(chd)(CO)3* on the clean face didn't stay as they were. The lowest of those became Ru(chd)(CO)2* + CO*, 0.67 eV below the given state, which may be short-lived.", "On PET-MAD 11 of 64 starts of Ru(chd)(CO)3* on the clean face broke up, so it may split as it lands. Its state is only the lowest that stayed whole."]}, "run_times": ["a search for a fragment's layers with the learned potential PET-MAD (170 atoms): 4,888 s on 16 vCPUs (AMD EPYC).", "anneals by molecular dynamics, and relaxations with a learned potential, and not DFT (120 atoms): 128 s on one shared H100.", "relaxations with a learned potential, and not DFT (120 atoms): 1 s on one shared H100.", "rev-vdW-DF2 relaxation of a slab in our DFT code, 5 runs (120 atoms): 219 to 548 s each on 16 vCPUs (AMD EPYC, Intel Xeon).", "rev-vdW-DF2 single point on a slab in our DFT code, with a search for lower electronic states, 4 runs (120 to 141 atoms): 63 to 814 s each on 16 vCPUs (AMD EPYC).", "a search for a fragment's poses with the learned potential PET-MAD (121 atoms): 1,047 s on 16 vCPUs (AMD EPYC).", "a search for a step's saddles with the learned potential PET-MAD, 3 runs (121 to 141 atoms): 1,871 to 8,798 s each on 16 vCPUs (AMD EPYC, Intel Xeon).", "a search for a fragment's poses among spectators with the learned potential PET-MAD (141 atoms): 1,335 s on 16 vCPUs (AMD EPYC).", "rev-vdW-DF2 search for a saddle and its ends in our DFT code, with the learned potential PET-MAD choosing the steps (141 atoms): 7,772 s on 16 vCPUs (AMD EPYC).", "r²SCAN+rVV10 single point on a slab in our DFT code, with a search for lower electronic states, 2 runs (120 to 141 atoms): 257 to 333 s each on 16 vCPUs (AMD EPYC).", "optB88-vdW single point on a slab in our DFT code, with a search for lower electronic states, 2 runs (120 to 141 atoms): 94 to 116 s each on 16 vCPUs (AMD EPYC).", "RPBE single point on a slab in our DFT code, with a search for lower electronic states, 2 runs (120 to 141 atoms): 59 to 87 s each on 16 vCPUs (AMD EPYC).", "rev-vdW-DF2 force constants of an adsorbate by finite differences in our DFT code, 4 runs (141 atoms): 1,323 to 2,974 s each on 16 vCPUs (AMD EPYC, Intel Xeon)."]}